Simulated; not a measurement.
{"formula": "Li3MnAsO6", "space_group": "C2", "property": "relaxed structure and formation energy", "method": {"name": "r²SCAN+U (U = 1.7 eV on Mn)", "program": "dft", "known_error": "On oxides and halides with a U in our tests, it missed measured formation enthalpies by 0.03 eV per atom and volumes by 1% on average. Its competing phases and elements may have used any of our builds. Put on one zero, their energies agreed within 0.13 meV per atom in nine of ten, but about one magnetic run in fifty ended in another state."}, "notes": ["A learned potential took the relaxation's first steps, and DFT finished it. No distortion of lower symmetry was looked for, except any that an order of spins or orbitals brings, so the crystal may be unstable against one.", "The hull is built from a list of measured and predicted phases of these elements, in the same method. Most of those were relaxed by a learned potential and then loosely by DFT, which in a few left the potential's cell as it was.", "The energies of the metals with a U, and of O₂, F₂ and Cl₂, each have a shift that is fitted to measured formation enthalpies.", "A label such as Li1 counts that element's sites, in the structure's order.", "The formation energy is relative to bcc Li, Mn's fitted energy, black As (not its usual form) and O₂'s fitted energy.", "Our list of phases has no other structure of this formula, so none was compared.", "Its gap is called direct or indirect in the zone of the magnetic cell, which is twice as large as the crystal's primitive cell and folds its bands.", "In our tests on oxides, the gap in r²SCAN with a U missed measured ones by 0.5 eV on average, and was about as often too wide as too narrow.", "r²SCAN+U can choose the wrong magnetic order, or give one to a crystal that really has none."], "structure": {"cell": {"a": 4.841, "b": 8.598, "c": 5.022, "beta": 106.92}, "sites": [["Li", "2a", 0, 0, 0], ["Li", "2a", 0, 0.3207, 0], ["Li", "2b", 0, 0.1608, 0.5], ["Mn", "2b", 0, 0.8246, 0.5], ["As", "2b", 0, 0.4966, 0.5], ["O", "4c", 0.2122, 0.6543, 0.7074], ["O", "4c", 0.2369, 0.3492, 0.7164], ["O", "4c", 0.2497, 0.4759, 0.2842]], "relaxed_in": "r²SCAN+U (U = 1.7 eV on Mn)", "before_relaxation": {"source": "a calculated one from the Open Quantum Materials Database", "space_group": "C2", "cell": {"a": 4.883, "b": 8.655, "c": 4.991, "beta": 107.92}, "sites": [["Li", "2a", 0, 0, 0], ["Li", "2a", 0, 0.3146, 0], ["Li", "2b", 0, 0.1588, 0.5], ["Mn", "2b", 0, 0.8229, 0.5], ["As", "2b", 0, 0.4946, 0.5], ["O", "4c", 0.2176, 0.6529, 0.7142], ["O", "4c", 0.2403, 0.3462, 0.7215], ["O", "4c", 0.2471, 0.4752, 0.2793]]}}, "values": {"formation_energy_eV_per_atom": -2.012, "energy_above_hull_meV_per_atom": 60, "band_gap_eV": 3.14, "gap_is_direct": false, "least_direct_gap_eV": 3.21, "density_g_per_cm3": 4.1, "volume_Å3_per_atom": 9.09, "magnetic_order": "antiferromagnetic", "kind_of_order_is_decided_in_this_method": true, "net_moment_μB_per_formula_unit": 0.0, "dimensions_of_bonding": 3, "is_polar": true, "nearest_neighbours_Å": {"As–O": 1.83, "Mn–O": 1.89, "Li–O": 1.97}, "neighbours": {"Li1 and Li2": "6 O at 2.07 to 2.23 Å [LiO₆ octahedron, angles 77 to 104°]", "Li3": "6 O (2 at 1.97 and 4 at 2.10 Å) [LiO₆ octahedron, angles 79 to 100°]", "Mn": "6 O (2 at 1.89 and 4 at 1.91 Å) [MnO₆ octahedron, angles 80 to 97°]", "As": "6 O (2 at 1.83, 2 at 1.84 and 2 at 1.85 Å) [AsO₆ octahedron, angles 83 to 95°]", "O1, O2 and O3": "1 As at 1.83 to 1.85 Å, 1 Mn at 1.89 to 1.91 Å and 3 Li at 1.97 to 2.23 Å"}, "shortest_distances_of_other_pairs_Å": {"Li–Li": 2.76, "Li–Mn": 2.8}, "lowest_mixture_of_other_formulas": [{"formula": "Li3AsO4", "space_group": "Pmn2_1", "share_of_atoms": 0.727, "formation_energy_eV_per_atom": -2.161, "structure_is_from": "the Materials Project"}, {"formula": "MnO2", "space_group": "P4_2/mnm", "share_of_atoms": 0.273, "formation_energy_eV_per_atom": -1.836, "structure_is_from": "the Materials Project"}], "energy_above_that_mixture_meV_per_atom": 60}, "notes_on_the_results": {"notes": ["Through their 6 O, Li1 and Li2 each share edges with 5 Li, 2 Mn and 2 As, and corners with 2 Li (Li–O–Li 167 to 168°), 2 Mn and 2 As. Through its 6 O, Li3 shares edges with 4 Li, 3 Mn and 3 As, and corners with 4 Li (Li–O–Li 167 to 168°). Through its 6 O, Mn shares edges with 7 Li and 3 As, and corners with 4 Li. Through its 6 O, As shares edges with 7 Li and 3 Mn, and corners with 4 Li.", "Occupations of the d shells' natural orbitals, out of 1 for each spin, with U = 1.7 eV on Mn: Mn, majority 0.99 × 3, 0.49 × 2 and minority 0.33 × 2, 0.13 × 2, 0.11."]}, "run_times": {"relaxation_and_ground_state": ["The learned potential PET-OMat, first guess at the structure, which DFT may not use (11 atoms): 8 s on 4 vCPUs (Intel Xeon).", "r²SCAN+U single point, 8 runs: from 7 s (11 atoms, 4×4×4 k-mesh, light settings) to 27 s (22 atoms, 32 k-points, spin-polarised, light settings) on 4 vCPUs, summing to 1.8 min.", "r²SCAN+U single point, 3 runs (spin-polarised): from 15 s (11 atoms, 448 k-points) to 27 s (22 atoms, 256 k-points) on 16 vCPUs (Intel Xeon), summing to 58 s.", "r²SCAN+U relaxation (11 atoms, 100 k-points, spin-polarised, 7 steps): 7 s on 16 vCPUs (Intel Xeon).", "r²SCAN+U single point with band energies, 2 runs (22 atoms, 256 k-points, spin-polarised): 39 s (bands at 43 k-points) and 57 s (bands at 122 k-points) on 16 vCPUs (Intel Xeon).", "Together these used 51 vCPU-minutes."]}}